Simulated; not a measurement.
{"material": "amorphous Ti₄₇Zn₃₄Nb₁₉ oxide", "nominal_atomic_percent": {"Nb": 6.9, "O": 63.7, "Ti": 17.06, "Zn": 12.34}, "how_its_cells_were_made": "The learned potential PET-MAD-S 1.6 cooled 6 melts of about 97 atoms (starting temperature 2800 to 3900 K) at 62 to 86 K/ps, with its pressure corrected to DFT's, to 45% of their starting temperature, and then to 300 K in a few ps. VASP, in r²SCAN+rVV10 without spin, then relaxed each glass's atoms and volume at 0 K. Springs kept the hot anions from pairing. So fast a quench leaves more disorder than a real glass has, and the composition may really crystallise or unmix.", "cell": "Number 2 of 6. One cell's values scatter about the glass's.", "atoms_in_the_cell": {"Nb": 8, "O": 64, "Ti": 16, "Zn": 12}, "structure": {"method": "A learned potential's quench, last relaxed in r²SCAN+rVV10 by our DFT code.", "cubic_cell_side_angstrom": 10.817, "positions_angstrom": {"Nb": [[2.94, 7.83, 9.13], [7.73, 8.19, 1.61], [3.14, 6.32, 1.66], [3.05, 0.86, 10.53], [0.44, 8.89, 5.25], [5.02, 5.03, 4.67], [6.32, 4.95, 10.78], [6.4, 1.98, 9.79]], "O": [[1.15, 10.63, 4.85], [7.84, 9.11, 10.61], [5.11, 8.54, 9.85], [7.41, 0.38, 8.95], [3.01, 5.06, 5.23], [2.77, 9.88, 9.5], [10.5, 8.96, 3.41], [1.91, 3.87, 8.97], [7.6, 3.74, 9.87], [6.83, 5.4, 4.43], [8.04, 4.88, 7.23], [9.69, 7.91, 1.03], [6.31, 9.09, 4.8], [9.95, 9.9, 9.21], [9.24, 4.25, 4.67], [1.76, 7.77, 5.0], [7.13, 1.46, 5.18], [4.94, 3.67, 3.35], [1.19, 3.62, 3.34], [0.27, 9.29, 7.1], [8.14, 6.98, 2.94], [1.28, 2.73, 6.0], [0.36, 5.35, 6.11], [7.22, 8.35, 7.78], [7.03, 6.81, 0.4], [8.99, 2.25, 6.69], [5.86, 8.61, 2.09], [5.02, 3.8, 9.31], [3.44, 10.78, 1.31], [5.72, 2.9, 0.6], [7.53, 1.25, 0.39], [8.1, 9.94, 2.64], [3.13, 2.61, 0.2], [1.48, 6.29, 2.61], [5.65, 0.25, 6.85], [3.75, 9.27, 3.72], [9.54, 7.73, 5.86], [3.55, 6.1, 9.44], [9.4, 7.36, 8.78], [0.11, 3.22, 0.64], [5.24, 3.85, 6.15], [10.27, 4.21, 8.7], [5.72, 1.01, 2.81], [6.31, 6.04, 9.09], [10.05, 0.08, 0.97], [9.73, 1.15, 3.89], [6.82, 2.51, 7.93], [8.59, 10.28, 6.61], [3.65, 1.39, 4.78], [3.17, 7.84, 0.68], [4.74, 0.95, 9.57], [2.1, 4.97, 0.66], [7.1, 4.68, 1.69], [9.9, 5.28, 2.29], [4.37, 6.4, 3.1], [3.94, 8.51, 7.5], [1.11, 7.9, 9.95], [7.82, 2.96, 3.2], [9.58, 1.86, 9.4], [1.91, 6.96, 7.75], [1.28, 1.18, 9.74], [2.5, 0.5, 7.29], [4.9, 6.94, 5.48], [4.57, 5.23, 0.71]], "Ti": [[8.77, 2.42, 4.8], [3.34, 4.32, 10.02], [1.38, 4.28, 5.09], [9.15, 8.69, 7.39], [0.35, 2.84, 9.75], [8.21, 4.97, 3.17], [0.67, 4.46, 1.88], [8.66, 3.48, 8.15], [2.1, 1.13, 5.69], [8.88, 0.38, 10.3], [9.79, 10.57, 2.71], [7.45, 0.77, 7.08], [6.17, 2.71, 2.37], [10.2, 8.28, 10.1], [5.06, 8.17, 3.82], [6.74, 7.88, 9.52]], "Zn": [[5.74, 8.52, 6.58], [4.56, 9.23, 0.79], [6.06, 4.63, 7.72], [1.04, 10.46, 8.47], [3.92, 0.31, 3.2], [3.04, 6.95, 6.17], [9.27, 5.76, 6.02], [10.58, 7.19, 2.55], [6.85, 10.72, 3.97], [4.16, 10.46, 7.93], [5.22, 1.92, 5.77], [0.9, 5.35, 8.0]]}}, "density": {"method": "The volume that VASP's r²SCAN+rVV10 gave after the learned potential's quench.", "known_error": "It was 4% from the measured density (root mean square) in 45 oxide glasses and dense films.", "g_per_cm3": 4.35}, "thermal_conductivity": {"method": "Calculated by the harmonic theory of Allen and Feldman, in r²SCAN+rVV10 without spin, by our plane-wave PAW DFT code. That relaxed the cell's atoms again at its volume, to 0.003 eV/Å, and found its force constants by perturbation theory, at 500 eV and Γ. They were interpolated to 4×4×4 wavevectors, with the long-ranged forces of the Born charges. A mode's diffusivity sums its couplings to the others by the heat flux, and we gave that sum's delta function a Gaussian's standard deviation of 1.1 meV, which is four spacings of the lower half of the modes. The modes have Bose–Einstein statistics, and the structure is frozen at every temperature. Anharmonicity, the long free paths of sound waves, any electrons' heat and a film's interfaces are left out.", "known_error": "It usually reads low, and it failed its check on films. For about 55 bulk oxide glasses at room temperature, it gave a median 0.8 of the measured value, and 0.65 to 1.1 for eight in ten. About a quarter of those were measured as diffusivities, which we multiplied by our own heat capacities. For 19 oxide and nitride films the median was 0.8 too, but that range was 0.5 to 1.6, and it predicted the changes between one laboratory's films no better than assuming none. In–Zn and In–Ga–Zn oxides read 0.45 to 0.75, and no oxide of Hf or Zr could be checked. Other temperatures are nearly unchecked, and the cold values can be much lower still, as Si₃N₄'s was at 100 K.", "at_300_k_w_per_m_k": 0.907, "along_x_y_and_z_at_300_k_w_per_m_k": [0.896, 0.903, 0.923], "by_temperature_w_per_m_k": {"100 K": 0.448, "150 K": 0.623, "200 K": 0.749, "250 K": 0.841, "300 K": 0.907, "400 K": 0.992, "500 K": 1.04, "600 K": 1.07}}, "dielectric_response": {"method": "Perturbation theory in r²SCAN+rVV10 by our DFT code, on a shifted 2×2×2 mesh, with the ions' part from the harmonic modes at Γ. One soft mode can dominate that part in a cell.", "known_error": "These weren't themselves checked against measurements. In 356 oxide cells both constants were a median 2% above those of a method in VASP, whose static constant erred by about 25% against measured oxides. That one was 1.6 to 1.8 times too high for five of nine films with much La or Zr, and only 0.4 to 0.6 of the four highest measured constants, those of Nb₂O₅, SrTa₂O₆, LaLuO₃ and a bismuth borate.", "electronic_dielectric_constant": 4.65, "static_dielectric_constant": 21.0, "mean_born_charges_e": {"Nb": 6.1, "O": -2.42, "Ti": 4.88, "Zn": 2.34}}, "run_times": ["r²SCAN+rVV10 relaxation, perturbation theory with a field and Allen–Feldman sums in our DFT code (100 atoms): 534 s on 16 vCPUs (AMD EPYC)."]}